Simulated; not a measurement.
{"material": "AlN with B on 8.33% of the cation sites and Gd on 8.33% of the cation sites, stress-free", "series": ["AlN with 4 B on cation sites and 4 X on cation sites, in a cell of 48 formula units, stress-free: the element X changes", "AlN with n B on cation sites and n Gd on cation sites, in a cell of 48 formula units, stress-free: the number n changes", "AlN with 4 X on cation sites and 4 Gd on cation sites, in a cell of 48 formula units, stress-free: the element X changes"], "method": "Plane-wave PAW DFT in our DFT code, with static nuclei, in a neutral periodic cell of 48 formula units, Al40B4Gd4N48. Structures were searched with the learned potential PET-MAD, which also proposed the steps, and relaxed on r²SCAN+rVV10's forces at the k-point (¼, ¼, ¼). Values in r²SCAN, PBEsol and LDA are each relaxed again in that functional, on its own lattice, and HSE06's are single points on the r²SCAN+rVV10 structures. Energies, gaps and charges are taken on four k-points that include Γ, after a search for lower electronic states, which also tries spin in the main method, and in the others if the gap is narrow. A gap is between the last filled and the first empty level there, a defect's included. The smooth cutoff is centred at 570 eV, or 510 eV in HSE06. The cell's size and c/a are free, and it keeps its hexagonal shape. The cations are in one fixed quasi-random arrangement. The 4f shell of Gd is held in the core. Coordinations are Hoppe's effective ones, with their weighted bond lengths. The dopants' and vacancies' sites aren't searched again in the reversed state, so it can differ in energy. Uniform reversal is a climbing elastic band on which the columns of atoms along c are held in step. The atoms are otherwise free. A barrier is its top over the starting state. That top wasn't tested for a second unstable direction, so a lower way may lie beside it. The polarisation is half the charge that a reversal moves along c, by Berry phases. Those phases, and the images' and the reversed state's energies, are at (¼, ¼, ¼). The steepest slope is the field along c at which the band's own path would run downhill throughout. Nothing is relaxed in a field, so it only estimates the intrinsic coercive field. Real films switch by nuclei and moving walls, at lower fields. The free path holds no atoms, and its barrier depends on the cell's size. It was searched with PET-MAD, on which its way between the saddles rests. The other methods have only the saddle that is highest in the main one.", "known_errors": ["The checks against measurements give mean differences, for r²SCAN+rVV10 unless another method is named. Our marks were set beforehand. A value's is in brackets, and changes between compositions or stresses have to be within 50% of their size, with 80% going the right way.", "The polarisation, against the remanent one of AlScN, AlBN, AlYN, AlGdN, GaScN and ZnMgO films: 7% off on 15 values (mark 10%); the changes are 37% off; 6 of 6 go the right way. This met our marks.", "The steepest slope of a uniform reversal's energy against its polarisation, in stress-free cells, against alloy films' coercive fields: 4.0 times as large on 9 values (mark 50%). This missed our marks. In clamped AlScN it's 6 times. Films switch by nuclei and moving walls.", "That slope's relative changes, against those of coercive fields: the changes are 39% off; 12 of 14 go the right way. This met our marks.", "Barriers have no measured values. Other dopants weren't checked, nor the effects of vacancies.", "VASP's r²SCAN+rVV10 differs by 1% on 6 barriers (of 228 meV per formula unit on average).", "In undoped crystals, on 24 barriers (of 409 meV per formula unit on average), the differences from the RPA are 3% for r²SCAN+rVV10, 4% for r²SCAN, 8% for PBEsol, 4% for LDA and 2% for HSE06.", "The free path is searched twice, the second time harder, and the lower sound one is kept. ", "Our DFT code warns that the Berry phases' mesh is coarse, but 2×2×4 k-points changed 7 polarisations by 0.2% at most.", "Another quasi-random arrangement of the dopants changed 12 uniform barriers by 4% on average, and 19 meV per formula unit at most."], "starting_state": {"r²SCAN+rVV10": {"a_A": 3.141, "c_A": 4.959, "c_over_a": 1.579, "mean_u": 0.3825, "least_and_most_buckling_of_a_column_A": [0.37, 0.83], "volume_per_cation_site_A3": 21.19, "by_element": {"Al": {"coordination": 4.0, "bond_A": 1.897, "bader_charge_e": 2.49}, "B": {"coordination": 3.4, "bond_A": 1.597, "bader_charge_e": 2.2}, "Gd": {"coordination": 4.0, "bond_A": 2.205, "bader_charge_e": 1.85}, "N": {"coordination": 3.4, "bond_A": 1.843, "bader_charge_e": -2.42}}}, "gap_eV": {"r²SCAN+rVV10": 3.82, "HSE06": 4.58}}, "uniform_reversal": {"by the layered hexagonal structure": {"motion": "Each buckled layer flattens, and buckles the other way.", "barrier_meV_per_formula_unit": {"r²SCAN+rVV10": 288.7, "r²SCAN": 295.7, "PBEsol": 250.1, "LDA": 253.7, "HSE06": 286.7}, "polarisation_uC_per_cm2": {"r²SCAN+rVV10": 131.0, "r²SCAN": 130.7, "PBEsol": 130.0, "LDA": 132.5}, "steepest_slope_as_a_field_there_and_back_MV_per_cm": {"r²SCAN+rVV10": [31.1, 33.6], "r²SCAN": [31.7, 34.4], "PBEsol": [27.1, 30.3], "LDA": [28.2, 30.9]}, "reversed_state's_energy_meV_per_formula_unit": {"r²SCAN+rVV10": -6.9, "r²SCAN": -6.6, "PBEsol": -8.6, "LDA": -7.9}, "r²SCAN+rVV10": {"anions'_mean_travel_against_the_cations_A": 1.17, "effective_charge_of_an_anion_over_that_travel_e": -2.96, "images": {"charge_switched_uC_per_cm2": [0.0, 0.4, 0.5, 5.9, 18.0, 36.0, 61.8, 96.3, 134.3, 164.6, 195.1, 221.2, 240.7, 254.3, 262.1], "energy_meV_per_formula_unit": [0.0, 8.4, 6.1, 14.5, 60.9, 132.3, 208.0, 266.1, 288.8, 272.4, 224.6, 149.9, 70.1, 10.7, -6.9], "largest_force_left_eV_per_A": 0.08}}, "top": {"r²SCAN+rVV10": {"a_A": 3.303, "c_A": 4.318, "c_over_a": 1.307, "mean_u": 0.5032, "least_and_most_buckling_of_a_column_A": [-0.03, 0.01], "volume_per_cation_site_A3": 20.4, "by_element": {"Al": {"coordination": 4.2, "bond_A": 1.936, "bader_charge_e": 2.51}, "B": {"coordination": 2.8, "bond_A": 1.557, "bader_charge_e": 2.19}, "Gd": {"coordination": 4.5, "bond_A": 2.216, "bader_charge_e": 1.85}, "N": {"coordination": 3.5, "bond_A": 1.864, "bader_charge_e": -2.43}}}, "gap_eV": {"r²SCAN+rVV10": 2.99, "HSE06": 3.7}}}}, "lowest_free_path_found": {"search": "PET-MAD relaxed 10 paths, towards 1 reversed state. The one that was kept, by its r²SCAN+rVV10 top, began as the route by the layered hexagonal structure, taken by single columns. It has 22 high summits in PET-MAD, of which r²SCAN+rVV10 refined 1.", "barrier_meV_per_formula_unit": {"r²SCAN+rVV10": 75.7, "r²SCAN": 73.2, "PBEsol": 71.6, "LDA": 75.8, "HSE06": 72.1}, "r²SCAN+rVV10": {"barrier_eV_per_cell": 3.63, "barrier_over_the_lowest_uniform_one": 0.26, "columns_at_the_top": {"under a fifth of the way": 14, "on their way": 1, "over four fifths of the way": 9}}, "top": {"r²SCAN+rVV10": {"a_A": 3.139, "c_A": 5.035, "c_over_a": 1.604, "mean_u": 0.4831, "least_and_most_buckling_of_a_column_A": [-0.76, 0.85], "volume_per_cation_site_A3": 21.48, "by_element": {"Al": {"coordination": 3.9, "bond_A": 1.894, "bader_charge_e": 2.49}, "B": {"coordination": 3.6, "bond_A": 1.624, "bader_charge_e": 2.19}, "Gd": {"coordination": 4.0, "bond_A": 2.21, "bader_charge_e": 1.86}, "N": {"coordination": 3.4, "bond_A": 1.849, "bader_charge_e": -2.42}}}, "gap_eV": {"r²SCAN+rVV10": 3.13, "HSE06": 3.9}}}, "changes": {"from": "AlN, stress-free", "the barrier to uniform reversal by the layered hexagonal structure, in meV per formula unit": {"r²SCAN+rVV10": 62.5, "r²SCAN": 60.9, "PBEsol": 55.6, "LDA": 59.6, "HSE06": 63.1, "methods_agree_on_the_sign": "yes"}, "the barrier on the lowest free path found, in meV per formula unit": {"r²SCAN+rVV10": -19.3, "r²SCAN": -18.2, "PBEsol": -20.9, "LDA": -20.2, "HSE06": -19.9, "methods_agree_on_the_sign": "yes"}, "the polarisation that reverses by the layered hexagonal structure, in μC/cm²": {"r²SCAN+rVV10": -4.0, "r²SCAN": -4.0, "PBEsol": -3.8, "LDA": -3.5, "methods_agree_on_the_sign": "yes"}}, "r²SCAN+rVV10_structure_at_the_top_by_the_layered_hexagonal_structure": {"cell_A": [[9.91, 0.0, 0.0], [0.0, 11.444, 0.0], [0.0, 0.0, 8.636]], "fractional_positions": {"Al": "0.9877 0.0009 0.9684; 0.1622 0.2475 0.9661; 0.9983 0.1618 0.2182; 0.1719 0.4097 0.2159; 0.0058 0.0026 0.4710; 0.1637 0.2387 0.4745; 0.9977 0.1624 0.7212; 0.1714 0.4021 0.7273; 0.0090 0.5080 0.9501; 0.1635 0.7605 0.9564; 0.0062 0.6805 0.2208; 0.1675 0.9312 0.2060; 0.0096 0.5049 0.4919; 0.1674 0.7737 0.4806; 0.0047 0.6736 0.7200; 0.1723 0.9353 0.7325; 0.3360 0.0116 0.9706; 0.5081 0.2376 0.9763; 0.3294 0.1673 0.2102; 0.5072 0.3943 0.2176; 0.5029 0.2328 0.4617; 0.3364 0.1726 0.7310; 0.3470 0.4778 0.9557; 0.4965 0.7644 0.9567; 0.4953 0.9370 0.2148; 0.4835 0.7754 0.4799; 0.4956 0.9356 0.7235; 0.8297 0.2377 0.9609; 0.6695 0.1511 0.2260; 0.6621 0.0009 0.4714; 0.8328 0.2465 0.4786; 0.6672 0.1609 0.7119; 0.8321 0.4121 0.7227; 0.6606 0.4931 0.9551; 0.8270 0.7582 0.9515; 0.8340 0.9212 0.2311; 0.6634 0.4875 0.4851; 0.8356 0.7526 0.4872; 0.6480 0.6646 0.7188; 0.8278 0.9210 0.7083", "B": "0.3294 0.0085 0.4710; 0.5003 0.3902 0.7283; 0.3281 0.7227 0.7166; 0.6687 0.9983 0.9662", "Gd": "0.3183 0.6586 0.2104; 0.3485 0.4972 0.4914; 0.8506 0.4171 0.2188; 0.6603 0.6747 0.2222", "N": "0.9984 0.0016 0.2202; 0.1604 0.2458 0.2232; 0.9955 0.1645 0.4751; 0.1547 0.4016 0.4827; 0.9963 0.9978 0.7224; 0.1634 0.2389 0.7213; 0.9986 0.1645 0.9678; 0.1635 0.4124 0.9618; 0.0394 0.5239 0.2228; 0.1501 0.7754 0.2249; 0.0058 0.6759 0.4888; 0.1901 0.9437 0.4755; 0.0089 0.5046 0.7221; 0.1828 0.7682 0.7189; 0.9997 0.6767 0.9544; 0.1591 0.9242 0.9663; 0.3299 0.0079 0.1909; 0.5041 0.2270 0.2186; 0.3320 0.1451 0.4730; 0.5222 0.3892 0.4514; 0.3358 0.0113 0.7531; 0.5087 0.2553 0.7250; 0.3323 0.1786 0.9707; 0.5156 0.3986 0.9915; 0.3409 0.4662 0.2089; 0.4815 0.7809 0.2159; 0.3274 0.6919 0.5003; 0.4648 0.9422 0.4746; 0.3625 0.4427 0.7432; 0.4736 0.7689 0.7236; 0.3295 0.6674 0.9337; 0.5309 0.9347 0.9669; 0.6668 0.9919 0.2510; 0.8303 0.2280 0.2158; 0.6717 0.1647 0.4749; 0.8396 0.4183 0.4933; 0.6639 0.9974 0.6913; 0.8314 0.2444 0.7268; 0.6687 0.1349 0.9659; 0.8367 0.4182 0.9491; 0.6552 0.4899 0.2251; 0.8514 0.7620 0.2183; 0.6536 0.6728 0.4964; 0.8417 0.9158 0.4750; 0.6378 0.4804 0.7190; 0.8284 0.7529 0.7228; 0.6573 0.6667 0.9465; 0.8061 0.9303 0.9678"}}, "run_times": ["one route's r²SCAN+rVV10 relaxations and elastic bands in our DFT code, with starts and steps from PET-MAD (96 atoms): 974 s on 8 vCPUs (AMD EPYC 9755).", "a search for paths with PET-MAD, and its r²SCAN+rVV10 saddles in our DFT code, 2 runs (96 atoms): 3,195 to 6,802 s each on 16 vCPUs (Intel Xeon 6975P-C).", "r²SCAN+rVV10 single points in our DFT code, with a search for lower electronic states and Bader charges (96 atoms): 468 s on 8 vCPUs (AMD EPYC 9755).", "the phases, bands and saddle relaxed again in r²SCAN, in our DFT code, with steps from PET-MAD (96 atoms): 506 s on 8 vCPUs (AMD EPYC 9755).", "r²SCAN single points in our DFT code, with a search for lower electronic states (96 atoms): 223 s on 8 vCPUs (AMD EPYC 9755).", "the phases, bands and saddle relaxed again in PBEsol, in our DFT code, with steps from PET-MAD (96 atoms): 506 s on 8 vCPUs (AMD EPYC 9755).", "PBEsol single points in our DFT code, with a search for lower electronic states (96 atoms): 158 s on 8 vCPUs (AMD EPYC 9755).", "the phases, bands and saddle relaxed again in LDA, in our DFT code, with steps from PET-MAD (96 atoms): 796 s on 8 vCPUs (AMD EPYC 9755).", "LDA single points in our DFT code, with a search for lower electronic states (96 atoms): 119 s on 8 vCPUs (AMD EPYC 9755).", "HSE06 single points in our DFT code, with a search for lower electronic states (96 atoms): 32 s on one H100.", "r²SCAN+rVV10 single points in our DFT code, with a search for lower electronic states and Berry phases (96 atoms): 563 s on 8 vCPUs (AMD EPYC 9755).", "r²SCAN single points in our DFT code, with a search for lower electronic states and Berry phases (96 atoms): 333 s on 8 vCPUs (AMD EPYC 9755).", "PBEsol single points in our DFT code, with a search for lower electronic states and Berry phases (96 atoms): 227 s on 8 vCPUs (AMD EPYC 9755).", "LDA single points in our DFT code, with a search for lower electronic states and Berry phases (96 atoms): 256 s on 8 vCPUs (AMD EPYC 9755)."]}